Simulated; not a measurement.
{"what": "The least recoil energy that knocks CuF off a surface, as in sputtering and in the ion step of plasma atomic layer etching", "surface": "bare Cu(111), then modified (added F: 1 in the cell, or 1.5 per nm²)", "kick": "It's given to the group CuF, led by its Cu, with ligands that it shared with its neighbours, along the outward normal. All its atoms get the same velocity, whereas a real collision usually hits one. Of a recoil of the Cu alone, only 77% would be the motion of the group as a whole, so its threshold could be quite different.", "series": "Other records change the material, its ending, the modifier, its coverage, the kicked atoms or the angle.", "method": "Born–Oppenheimer molecular dynamics in plane-wave PAW DFT, with r²SCAN in VASP, a cutoff of 400 eV and no dipole correction. It has a shifted 2×2 mesh, Gaussian smearing of 0.2 eV, whose free energy it follows, and the PAW files Cu and F.", "search": "The kicked atoms are given one common velocity, and the rest start still, at 0 K. Velocity Verlet moves them on VASP's forces, with no thermostat and a time step that keeps each move under about 0.1 Å. As bonds stretch, the electrons are solved again from spin-polarised starts, and a lower state is taken. A trial near the threshold then goes back to about where that state became the lower. The energy that it still gains is added to the outward motion of the kicked atoms and their ligands. A trial ends once the leading atom has turned back, or has come clear, with whatever it carries, by 2.5 Å more than the covalent radii's sum and at least 4 Å, or by 0.8 Å less once it's over the whole slab and pulled by under 0.2 eV/Å. One that does neither in 1.6 ps or 700 steps, or that nears the slab's next image, counts as not leaving. One that is clear counts as leaving if it has energy to spare. That is its kinetic energy along the normal, less the binding that remains and the numerical drift of the total energy, of which a hot molecule, or one with atoms that weren't kicked, is charged only its rise's share. The binding comes from the slab and the fragment calculated apart, each neutral and as it stands. Kicks are tried until one that takes it off and one that doesn't lie within 6%. That assumes that a stronger kick never does less, which can fail where the atom runs into others or can take them with it. Where that seemed likely, a weaker kick was tried too.", "limits": "This is one site and one direction, and counts only the first flight. What leaves is taken to be neutral, and the electrons stay in their lowest state that was found. Their total spin is free to change, which a real flight may be too quick for, and would then cost more. There are no vibrations, which would spread the threshold, and no spin–orbit coupling, which would lower it for a heavy open-shell atom. It isn't the ion energy at which sputtering begins, since an ion passes on only part of its energy, and that has to be turned outwards.", "check_against_measurements": "Three thresholds in r²SCAN were checked against electron-beam damage. A threshold's largest part is the energy to free an atom, which was checked by 24 elements' cohesive energies, without zero-point or spin–orbit terms. In r²SCAN those are a mean of 0.36 eV (6%) off, and the differences between elements 0.51 eV (25%), of which 94% have the right sign. The three thresholds meet the marks that were set beforehand, but those differences miss theirs, of 20%, so a comparison between elemental solids is rough. Cu's own cohesive energy is 3.86 eV, 10.7% over the measured one (Kittel, 2005). Its bonds to other elements weren't checked.", "slab": "Cu₆₀F, over 66 Å². The slab was cut from the bulk crystal, with 5 atomic layers. The lowest 2 are held at the bulk's places. The modified layer is the lowest, in r²SCAN+rVV10 in our DFT code, of those that learned potentials proposed after 7,036 trial structures. A plasma leaves a layer that is less ordered, and often thicker. Its lattice is r²SCAN+rVV10's, from our DFT code. Its free atoms were relaxed in r²SCAN in VASP, to a largest force of 0.03 eV/Å.", "threshold_in_r²SCAN": {"eV": 5.16, "between_eV": [5.14, 5.423], "found": "where the spare energy vanishes, by interpolation", "the_Cu_leaves_just_above_it_as": "CuF", "ratio_to_the_frozen_removal_energy": 0.99}, "the_kicked_atoms": {"about": "In r²SCAN, before the kick. Bonds are judged by distance, up to 1.25 times the covalent radii's sum, but none is counted between a compound's cations, and only one for an H on a non-metal. Bader's charges scatter by about 0.1 e between like atoms.", "kicked_mass_Da": 82.5, "depth_of_the_Cu_under_the_highest_atom_Å": 1.4, "bonds_to_the_rest_Å": {"Cu–Cu": [2.47, 2.47, 2.48, 2.55, 2.55, 2.55, 2.55, 2.64, 2.65], "F–Cu": [2.06, 2.06]}, "bonds_within_the_group_Å": {"Cu–F": [2.08]}, "Bader_charges_e": {"the_kicked_Cu": 0.18, "the_whole_group": -0.55, "mean_of_the_atoms_that_hold_it": {"Cu": 0.04}}}, "frozen_removal_energy": {"about": "The energy to take the kicked atoms far away with every atom frozen, theirs and the slab's, as single points on the r²SCAN structure. The slab and the free atoms are each neutral, and each the lowest that a few starting spins led to. The other methods start from r²SCAN's electronic states, and only rVV10 has long-range dispersion. Nothing relaxes, so it's more than a desorption energy.", "eV": {"r²SCAN": 5.22, "r²SCAN+rVV10": 5.56, "PBEsol": 5.3, "RPBE": 3.59}, "the_methods": "agree that it costs energy", "spread_eV": 1.97, "spread_%_of_r²SCAN's": 37.7, "moments_in_r²SCAN_μB": {"free CuF": 0, "the slab that is left": 0.01}}, "trials_in_r²SCAN": [{"kick_eV": 5.14, "outcome": "CuF comes clear, but would fall back", "after_fs": 173, "steps_calculated": 57, "highest_rise_of_the_group's_centre_Å": 3.73, "binding_that_remains_eV": 0.21, "spare_eV": -0.02, "drift_of_the_total_energy_%_of_the_kick": 11.3}, {"kick_eV": 5.423, "outcome": "CuF leaves", "after_fs": 158, "steps_calculated": 53, "highest_rise_of_the_group's_centre_Å": 3.71, "binding_that_remains_eV": 0.21, "spare_eV": 0.29, "drift_of_the_total_energy_%_of_the_kick": 10.2}, {"kick_eV": 7.609, "outcome": "CuF leaves", "after_fs": 109, "steps_calculated": 44, "highest_rise_of_the_group's_centre_Å": 3.67, "binding_that_remains_eV": 0.24, "spare_eV": 2.6, "drift_of_the_total_energy_%_of_the_kick": 6.8}], "the_slowest_flight_that_left": {"about": "In r²SCAN, after the kick of 5.423 eV. The rise, the kinetic energy and the pull are along the normal, for the centre of mass of the kicked atoms with any ligands that hung on them, less any that have broken away. Their moment is that within the PAW spheres, which hold only part of it.", "columns": ["fs", "rise_Å", "kinetic_energy_eV", "the_cell's_potential_energy_eV", "pull_back_eV_per_Å", "moment_μB"], "rows": [[15.36, 0.54, 4.82, 0.64, 1.66, 0.0], [30.81, 1.03, 4.0, 1.28, 1.64, 0.0], [47.17, 1.51, 3.27, 2.16, 1.45, 0.0], [66.33, 2.0, 2.5, 2.93, 1.48, 0.0], [89.22, 2.51, 1.78, 3.77, 1.09, 0.0], [115.37, 3.01, 1.37, 4.28, 0.6, 0.0], [144.79, 3.51, 1.11, 4.5, 0.44, 0.0]], "hardest_pull_eV_per_Å": 1.73, "at_a_rise_of_Å": 0.79, "as_CuF_comes_clear": {"angle_from_the_normal_deg": 6, "kinetic_energy_of_its_sideways_motion_eV": 0.01, "kinetic_energy_of_its_rotation_and_vibration_eV": 0.08, "kinetic_energy_of_the_slab_eV": 0.29, "largest_move_of_an_atom_of_the_slab_Å": 0.17}}, "tests_of_the_method": {"The frozen removal energy in r²SCAN on a shifted 4×4 mesh": {"eV": 5.26, "difference_eV": 0.04, "difference_%": 0.7}}, "structure": {"about": "In Å, with atoms counted from 0.", "cell": [[8.721, 0.0, 0.0], [-4.36, 7.553, 0.0], [0.0, 0.0, 23.6]], "symbols": ["Cu", "Cu", "Cu", "Cu", "Cu", "Cu", "Cu", "Cu", "Cu", "Cu", "Cu", "Cu", "Cu", "Cu", "Cu", "Cu", "Cu", "Cu", "Cu", "Cu", "Cu", "Cu", "Cu", "Cu", "Cu", "Cu", "Cu", "Cu", "Cu", "Cu", "Cu", "Cu", "Cu", "Cu", "Cu", "Cu", "Cu", "Cu", "Cu", "Cu", "Cu", "Cu", "Cu", "Cu", "Cu", "Cu", "Cu", "Cu", "Cu", "Cu", "Cu", "Cu", "Cu", "Cu", "Cu", "Cu", "Cu", "Cu", "Cu", "Cu", "F"], "positions": [[-1.454, 2.518, 2.0], [-1.454, 5.035, 2.0], [-3.634, 6.294, 2.0], [0.727, 1.259, 2.0], [0.727, 3.776, 2.0], [2.907, 0.0, 2.0], [2.907, 2.518, 2.0], [2.907, 5.035, 2.0], [0.727, 6.294, 2.0], [5.087, 1.259, 2.0], [5.087, 3.776, 2.0], [7.267, 0.0, 2.0], [-0.727, 1.259, 4.056], [-0.727, 3.776, 4.056], [-2.907, 5.035, 4.056], [1.454, 0.0, 4.056], [1.454, 2.518, 4.056], [-0.727, 6.294, 4.056], [3.634, 1.259, 4.056], [3.634, 3.776, 4.056], [1.454, 5.035, 4.056], [5.814, 0.0, 4.056], [5.814, 2.518, 4.056], [3.634, 6.294, 4.056], [0.006, -0.006, 6.134], [0.006, 2.507, 6.142], [-2.179, 3.781, 6.15], [-2.181, 6.292, 6.172], [2.181, 1.252, 6.133], [-0.008, 5.037, 6.134], [4.354, -0.003, 6.133], [4.366, 2.527, 6.15], [2.18, 3.777, 6.118], [2.169, 6.293, 6.141], [6.541, 1.258, 6.118], [4.364, 5.038, 6.149], [-3.628, 6.294, 8.258], [0.734, 1.242, 8.243], [-1.452, 2.515, 8.187], [-1.457, 5.04, 8.258], [2.903, -0.006, 8.254], [0.726, 3.778, 8.18], [0.709, 6.292, 8.242], [5.088, 1.256, 8.179], [2.904, 2.517, 8.179], [2.904, 5.035, 8.186], [7.269, 0.0, 8.18], [5.095, 3.79, 8.25], [-2.946, 4.967, 10.328], [1.411, 0.059, 10.333], [-0.745, 1.252, 10.245], [-0.711, 3.738, 10.236], [-0.656, 6.286, 10.333], [1.454, 2.524, 10.24], [1.456, 5.017, 10.245], [5.819, 0.004, 10.24], [3.645, 1.278, 10.23], [3.614, 3.767, 10.247], [3.592, 6.288, 10.236], [5.815, 2.497, 10.247], [-2.176, 6.307, 11.728]], "held_atoms": [0, 1, 2, 3, 4, 5, 6, 7, 8, 9, 10, 11, 12, 13, 14, 15, 16, 17, 18, 19, 20, 21, 22, 23], "kicked_atoms": [48, 60], "direction_of_the_kick": [0, 0, 1], "moves_of_over_0.2_Å_by_the_end_of_the_trial_at_5.423_eV": {"Cu 48": [-0.07, -0.12, 3.89], "F 60": [-0.07, -0.12, 3.1]}}, "run_times": ["r²SCAN relaxation in VASP, 2 runs (61 atoms): 851 to 3,682 s each on 32 vCPUs (AMD EPYC, Intel Xeon).", "single point in VASP (r²SCAN), 7 runs (59 to 61 atoms): 261 to 1,382 s each on 32 vCPUs (AMD EPYC, Intel Xeon).", "single points of a free atom or molecule in VASP, in several spin states (r²SCAN), 4 runs (2 atoms): 88 to 200 s each on 16 vCPUs (AMD EPYC, Intel Xeon).", "a leg of a r²SCAN trajectory in VASP, 5 runs (61 atoms): 1,450 to 4,980 s each on 32 vCPUs (AMD EPYC, Intel Xeon).", "single points in VASP (r²SCAN, r²SCAN+rVV10, PBEsol, RPBE), 2 runs (59 to 61 atoms): 514 to 1,057 s each on 32 vCPUs (AMD EPYC, Intel Xeon).", "single points of a free atom or molecule in VASP, in several spin states (r²SCAN, r²SCAN+rVV10, PBEsol, RPBE) (2 atoms): 223 s on 16 vCPUs (Intel Xeon).", "r²SCAN single point in VASP, with Bader's charges by critic2 (61 atoms): 236 s on 32 vCPUs (AMD EPYC)."]}